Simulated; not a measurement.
{"formula": "TeSeO4", "space_group": "Cc", "property": "vacancy", "of": {"defect": "Se vacancy", "charge": 0}, "method": {"name": "r²SCAN supercell, relaxed in a fixed cell", "program": "dft", "known_error": "In 25 pure metals the vacancy's energy was 0.3 eV from the measured one on average and up to 1.1 eV off, and five vacancies other than O's in compounds with a gap were 0.2 to 1.1 eV too low; no alloy or metallic compound was checked, and of magnetic compounds only two oxides, whose O vacancies were 0.3 and 0.9 eV too high."}, "notes": ["Those differ slightly, which adds to the error of any difference between the runs, and can by itself fail a check.", "It is in a supercell of 84 atoms that repeats every 11.2 Å.", "In the compound the chemical potential of Se is at most its element's, and wherever it is lower, the vacancy costs less by as much.", "Only the neutral defect was calculated, though in a crystal with a gap a charged one may cost less.", "The values leave out spin–orbit coupling.", "The remaining notes are on the crystal's structure and ground state.", "The gap in r²SCAN is typically 20 to 30% too narrow, by our tests.", "With spin–orbit coupling a gap in r²SCAN is usually too narrow, so it needn't be nearer the real one than the gap without."], "values": {"formation_energy_with_its_atom_put_in_its_element_eV": 3.45, "the_same_with_no_atom_moved_eV": 8.13, "element_as": "trigonal Se (space group P3_121)", "change_of_net_moment_muB": 2.0}, "structure": {"cell": {"a": 8.078, "b": 12.558, "c": 4.462, "beta": 123.4}, "sites": [["Te", "4a", 0, 0.1107, 0], ["Se", "4a", 0.0014, 0.3777, 0.2583], ["O", "4a", 0.1881, 0.3902, 0.1809], ["O", "4a", 0.3146, 0.1068, 0.3123], ["O", "4a", 0.498, 0.4528, 0.885], ["O", "4a", 0.4988, 0.2544, 0.8238]], "relaxed_in": "r²SCAN", "starting_structure": "a measured one from the Crystallography Open Database"}, "ground_state": {"method": "r²SCAN", "program": "dft", "energy_above_hull_meV_per_atom": 0, "magnetic_order": "none"}, "notes_on_the_results": {"notes": ["A magnetic order or a slight distortion makes its Se atoms unlike, and this is the cheapest that was calculated.", "Relaxing moves the nearest atoms: 3 O by between 0.87 Å inwards and 0.21 Å outwards. That counts only the distance from the site, and the whole move is up to 1.91 Å. The distances that shorten by 0.4 Å or more, to under 3.6 Å, are 1 O–O from 2.67 to 1.20 Å, 1 O–Se from 3.54 to 3.03 Å, 1 O–Se from 4.66 to 3.56 Å, 1 O–O from 4.46 to 2.98 Å, 2 O–O from 3.55 to 3.02 Å, 2 O–O from 3.73 to 3.23 Å and 1 more, which may include new bonds. One further O atom moves by 0.6 Å.", "The crystal's gap in r²SCAN is 3.41 eV, and the vacancy leaves 2.0 empty states in it, about 2.3 eV above the valence band. Further empty levels lie down to about 0.1 eV under the conduction band.", "A learned potential (PET-OMat) gave DFT its first guesses. It also pushed the atoms around this vacancy to look for other minima, and the lowest that it reached in that way led DFT to a higher form. Six further starting structures for DFT had a new bond between two of the vacancy's anions. Those gave no clearly lower form. Each guess in which two O had paired was also relaxed with spin on them from its first step. That gave the lowest form. Such a search can miss a still lower form. Also relaxed: another Se from a starting structure with spin from the first step on a guess's pair of O, 0.02 eV higher (its largest move is O's 1.89 Å and its shortest new contact is O–O at 1.20 Å); another Se from a pushed guess, 0.98 eV higher (its largest move is O's 1.74 Å, its shortest new contact is O–O at 1.41 Å and its highest filled level lies about 0.6 eV above the valence band); Se from a pushed guess, 0.99 eV higher (its largest move is O's 1.75 Å, its shortest new contact is O–O at 1.41 Å and its highest filled level lies about 0.6 eV above the valence band); another Se from the undistorted crystal, 1.75 eV higher; Se from the undistorted crystal, 1.75 eV higher. Part of that comparison is only on the relaxation's coarser k-points.", "The remaining notes are on the crystal's structure and ground state.", "The crystal's structure is within 0.1 Å of space group Ima2.", "The crystal's relaxation began in space group P1 with 12 atoms in the primitive cell, and ended within 0.03 Å of the higher symmetry of space group Cc."]}, "run_times": {"this_property": ["The learned potential PET-OMat, relaxations of a supercell with a vacancy (83 atoms, 2 defect positions): 4.7 min on 16 vCPUs (AMD EPYC).", "r²SCAN relaxation in a fixed cell, 15 runs (8 k-points): from 2.1 min (84 atoms, 11 steps) to 5.4 min (83 atoms, spin-polarised, 10 steps) on 16 vCPUs, summing to 48 min.", "r²SCAN single point, 23 runs (83 atoms): from 34 s (8 k-points) to 83 s (8 k-points, spin-polarised) on 16 vCPUs, summing to 22 min.", "r²SCAN single point, 10 runs: from 8 s (12 atoms, 56 k-points) to 29 min (83 atoms, 8 k-points, spin-polarised) on 4 vCPUs, summing to 76 min.", "r²SCAN single point, with its SCF unconverged, 2 runs (83 atoms, 8 k-points, spin-polarised): 34 to 41 min each on 16 vCPUs (Intel Xeon).", "r²SCAN single point, 3 runs (83 atoms, 8 k-points, spin-polarised): 23 to 51 min each on 32 vCPUs (Intel Xeon), summing to 96 min.", "Together these used 96 vCPU-hours.", "Its runs, timed or not, include those on the perfect crystal, but not any shared ones behind its element's energy."]}}